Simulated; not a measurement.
{"formula": "HgNiCoF6", "space_group": "P-31c", "property": "magnetic ground state among collinear orders", "method": {"name": "r²SCAN+U (U = 2.4 eV on Ni and 2.3 eV on Co)", "program": "dft", "known_error": "On oxides and halides with a U in our tests, it told rightly whether a magnet has a net moment or is an antiferromagnet in 158 of 184, missed measured ordered moments by 0.3 μB on average, and gave an order to 10 of 11 that really have none. Its competing phases and elements may have used any of our builds. Put on one zero, their energies agreed within 0.13 meV per atom in nine of ten, but about one magnetic run in fifty ended in another state."}, "notes": ["The moments are spins alone, and a site's is that within a sphere whose radius is about 0.4 of its atom's shortest bond.", "The values with spin–orbit coupling rest on a further run, with no atom moved and the spins started along c. All the others leave it out.", "In our tests on five chlorides and bromides, the gap in r²SCAN with a U was up to 1.5 eV too narrow. We have tested no fluoride, whose gap may be several eV too narrow."], "caution": "Some of these results are doubtful; see the notes after them.", "structure": {"cell": {"a": 5.308, "c": 9.676}, "sites": [["Hg", "2b", 0, 0, 0], ["Ni", "2c", "1/3", "2/3", 0.25], ["Co", "2d", "2/3", "1/3", 0.25], ["F", "12i", 0.0048, 0.3584, 0.1389]], "relaxed_in": "r²SCAN+U (U = 2.4 eV on Ni and 2.3 eV on Co)", "starting_structure": "a calculated one from the Alexandria database"}, "values": {"magnetic_order": "ferrimagnetic", "kind_of_order_is_decided_in_this_method": false, "net_moment_μB_per_formula_unit": 1.0, "magnetisation_T": 0.099, "site_moments_μB": {"Ni": -1.75, "Co": 2.64}, "with_spin_orbit": {"sizes_of_spin_moments_μB": {"Ni": 1.74, "Co": 2.64}, "net_spin_moment_μB_per_formula_unit": 1.0}, "without_it_on_the_same_k_points": {"sizes_of_spin_moments_μB": {"Ni": 1.75, "Co": 2.64}, "net_spin_moment_μB_per_formula_unit": 1.0}, "list_of_orders": [{"order": "spins opposed in 1/3 of the Co–Ni pairs at 3.06 Å and all at 4.84 Å", "energy_meV_per_magnetic_atom": -1.2}, {"order": "spins opposed in 1/3 of the Co–Ni pairs at 3.06 Å and half at 4.84 Å", "energy_meV_per_magnetic_atom": -1.1}, {"order": "the ground state's order (spins opposed in all of the Co–Ni pairs at 3.06 Å and all at 4.84 Å)", "energy_meV_per_magnetic_atom": -1.1}, {"order": "spins opposed in all of the Co–Ni pairs at 3.06 Å and half at 4.84 Å", "energy_meV_per_magnetic_atom": -1.0}, {"order": "parallel spins", "energy_meV_per_magnetic_atom": 0}]}, "ground_state": {"method": "r²SCAN+U", "program": "dft", "energy_above_hull_meV_per_atom": 26}, "notes_on_the_results": {"notes": ["By their coarse meshes of k-points, the list's energies can be several meV off.", "The magnetic order is undecided, since the lowest states are too close to rank with confidence. One of them has opposed spins and no net moment, and the values are for another. Spins are opposed in all of the Co–Ni pairs at 3.06 Å.", "This is the lowest state found from 15 collinear starts. The list's distances and energies, per Ni or Co atom, are from rougher runs with fewer k-points, on the structure relaxed from parallel spins. With the full k-points, and relaxed only where that promised a gain, this state lies 1.1 meV per Ni or Co atom below parallel spins. Relaxing this order promised next to no gain, so its structure is the one to which the parallel start relaxed. The order that is lowest in the list has no final run to set against this one, so the pattern of the opposed spins is in doubt. The gap depends on the order: in r²SCAN+U and on the same k-points, another state, with opposed spins and no net moment, has a gap that is 0.05 eV wider. In the rougher runs, an opposed order at −1.0 meV per Ni or Co atom has a gap in r²SCAN+U that is 0.12 eV wider than parallel spins'. The list leaves out further states, from −1.0 up.", "The electrons with a U may settle in several states, and this is the lowest that a search found in this cell."]}}